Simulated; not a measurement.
{"formula": "CsDyS4", "space_group": "P4/nbm", "property": "point defect", "of": {"defect": "S vacancy"}, "method": {"name": "r²SCAN+rVV10 supercell at one k-point, searched from several starting structures in PBEsol, corrected for its size, and set against HSE06's band edges", "program": "VASP 6.6.1, with our DFT code for the band edges and the permittivity, and pydefect 0.10.1 for the correction", "known_error": "Seven anion vacancies' levels were 0.6 eV from measured ones on average; formation energies were 0.5 eV off for Schottky and Frenkel pairs, nearly all in halides, and a like calculation of neutral oxygen vacancies was 0.8 eV off."}, "notes": ["Charges from +2 to −2 were calculated, in a supercell of 48 atoms whose images lie 11.9 Å apart. There, at one mean-value k-point, away from Γ, VASP relaxed eight defect structures with PBEsol, and then, with r²SCAN+rVV10, the best at each charge that the defect held. A relaxation stops, often at its first step in the second functional, once it is predicted to gain under 4 meV more in the first or 8 meV in the second, and that gain is counted. One that runs out of steps may have up to 50 meV left. The size correction (after Kumagai and Oba) uses a static permittivity of 7.0 to 10.0 by axis.", "The remaining notes are on the crystal's structure and ground state.", "Dy is calculated as trivalent, with its 4f electrons held in the core, so their moment and levels are left out. Its PAW file is pslibrary's, regenerated with an added f projector that was set by agreement with VASP.", "The gap in r²SCAN+rVV10 is typically 20 to 30% too narrow, by our tests."], "caution": "Some of these results are doubtful; see the notes after them.", "structure": {"origin_choice": 2, "cell": {"a": 5.931, "c": 8.568}, "sites": [["Cs", "2a", 0.25, 0.25, 0], ["Dy", "2b", 0.25, 0.25, 0.5], ["S", "8m", 0.1245, 0.8755, 0.3125]], "relaxed_in": "r²SCAN+rVV10", "starting_structure": "a calculated one from the Alexandria database"}, "values": {"host_band_gap_eV": 1.99, "stable_charges": [0, -1, -2], "transition_levels": [{"charges": "0/-1", "above_valence_band_eV": 1.54, "below_conduction_band_eV": 0.45}, {"charges": "-1/-2", "above_valence_band_eV": 1.58, "below_conduction_band_eV": 0.42}], "formation_energy_with_fermi_level_at_valence_band_top_eV": {"0": 1.23, "-1": 2.77, "-2": 4.35}, "formation_energy_with_fermi_level_in_mid_gap_eV": 1.23, "growth_for_these_energies": {"favours_the_defect": "most", "chemical_potentials_from_elements_at_0_K_eV": {"S": -0.07}, "in_equilibrium_with": ["solid Cs₂S₅ from the Materials Project", "solid Dy₆S₁₁ (structure by analogy)", "solid CsDyS₂ from the Materials Project"]}, "unpaired_electrons": {"0": 0, "-1": 1, "-2": 0}, "capture_of_a_carrier": {"charge_before": -1, "captures": "hole", "zero_phonon_line_eV": 1.54, "relaxation_energy_eV": 1.0, "mean_phonon_energy_meV": 31, "huang_rhys_factor": 32.3, "classical_barrier_to_nonradiative_capture_eV": 0.07, "emission_peak_if_radiative_eV": null, "emission_width_at_300_K_eV": null}}, "ground_state": {"method": "r²SCAN+rVV10", "program": "our DFT code", "energy_above_hull_meV_per_atom": 2, "magnetic_order_without_4f_moments": "none"}, "notes_on_the_results": {"notes": ["Aligned by the mean electrostatic potential, HSE06's valence-band top lies 0.34 eV below r²SCAN+rVV10's, and its conduction-band bottom 0.28 eV above r²SCAN+rVV10's, whose gap is 1.37 eV with the supercell's settings. The 4f electrons of Dy are held in the core, so any band edge, level or trapping that they would bring is left out. Unless it is said below, a deep level stays put while those edges move, so its depth changes by that edge's shift.", "At a charge of 0, its nearest S (at first 2.11 Å away) moves about 0.45 Å inwards. At a charge of −1, with one unpaired electron and 78% of the atoms' spin on two S, its nearest S (at first 2.11 Å away) moves about 0.8 Å inwards. At a charge of −2, one S atom nearby moves 1.0 Å, to lie between two empty sites, and then has 4 Dy at 3.05 to 3.34 Å and 4 S at 3.09 to 3.43 Å.", "These energies put the crystal 2 meV per atom above its competing phases of other formulas, which is within the functional's error, so it is taken as level with them, which narrows the chemical potentials' range or fixes them.", "At a charge of −1 the defect can capture a hole from the valence-band top, which frees 1.54 eV. The atoms then move, by 4.0 amu^½ Å in mass-weighted distance, and give 1.00 eV to phonons, so the emission peaks at 0.55 eV. Of that relaxation, 0.11 eV is the correction for the cell's size, mostly for the ions' polarisation beyond it. The motion and its forces are only those within the cell. By the forces that set off that motion, the phonons' mean energy is 31 meV, and so the Huang–Rhys factor is 32. That makes the band 0.41 eV wide at half its height in the cold, and 0.56 eV at 300 K. The two states' parabolas cross 0.07 eV up, which is the classical barrier to capture without light. Any error in HSE06's gap passes into these energies. Stiff modes rule the phonons' mean energy, so the Huang–Rhys factor is a lower bound. By these energies so much of what the capture frees goes to phonons that it would hardly give light, so its peak and width are only for information. In our tests in GaN, this method's emission peaks were 0.15 to 0.9 eV too low.", "By this method, the last electron at a charge of −1 and −2 is bound hardly more deeply, if at all, than one that traps itself in the perfect crystal, which gains 0.57 eV with its self-interaction avoided. So it may belong or pass to the host, and those charges may not be stable. The charge −1 is stable by only 0.02 eV, which is within this method's error, so it may not be stable at all. Only the nearest neighbours are listed, so longer bonds may be left out."]}, "run_times": {"this_property": ["Our DFT code, r²SCAN single point, 2 runs (12 atoms): 5 s (36 k-points) and 10 s (150 k-points) on 4 vCPUs (AMD EPYC).", "Our DFT code, r²SCAN single point with band energies (12 atoms, 36 k-points, bands at 65 k-points): 7 s on 16 vCPUs (AMD EPYC).", "Our DFT code, r²SCAN single point with band energies, 2 runs (12 atoms): 7 s (36 k-points, bands at 17 k-points) and 8 s (64 k-points, bands at 4 k-points) on 4 vCPUs (AMD EPYC).", "Our DFT code, HSE06 single point with band energies (12 atoms, 64 k-points, bands at 1 k-point): 84 s on 16 vCPUs (AMD EPYC).", "Our DFT code, r²SCAN DFPT Γ-point phonons, permittivity and Born charges with their ground state (12 atoms, 64 k-points, 64-point k-mesh for the field's response in a reduced basis, 672-point k-mesh for the sum of the electric susceptibility): 3.4 min on 16 vCPUs (AMD EPYC).", "pydefect, finite-size charge corrections, 10 runs: 2 to 3 s each on 4 vCPUs (AMD EPYC), summing to 23 s.", "Its runs, timed or not, include those on the perfect crystal, and any on an element, but not those behind its hull of competing phases."]}}